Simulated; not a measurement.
{"formula": "Sc3Al3C2O5", "space_group": "P6_3/mmc", "property": "shifts of the vibrations at Γ with pressure", "method": {"name": "harmonic modes at Γ, from force constants by perturbation theory in r²SCAN, in cells with 2% less and more volume, with the shape and atoms relaxed", "program": "The DFT code, with our own scripts for the modes and their slopes", "known_error": "In our tests on 14 insulators without moments, half of 62 measured slopes, all under 10 cm⁻¹ per GPa, were met within 0.4, and nine in ten within 1.1."}, "notes": ["A Grüneisen parameter is −d ln ν/d ln V, and a slope is that times the frequency over the bulk modulus, both at zero pressure and 0 K.", "In our tests, two codes' Grüneisen parameters differed by up to 0.15 for lines above 170 cm⁻¹, and mostly by up to 0.4 for those from 90 to 150, and none under 90 was compared. For a line near 90 cm⁻¹ that pressure softens fast, they were −5.9 and −4.4.", "Polar modes are taken at their transverse frequencies.", "Wavevectors q are in the reciprocal axes of the conventional cell."], "caution": "Some of these results are doubtful; see the notes after them.", "structure": {"cell": {"a": 3.253, "c": 31.527}, "sites": [["Sc", "2a", 0, 0, 0], ["Sc", "4f", "1/3", "2/3", 0.1596], ["Al", "2b", 0, 0, 0.25], ["Al", "4f", "1/3", "2/3", 0.5692], ["C", "4f", "1/3", "2/3", 0.0464], ["O", "2c", "1/3", "2/3", 0.25], ["O", "4e", 0, 0, 0.1912], ["O", "4f", "1/3", "2/3", 0.6277]], "relaxed_in": "r²SCAN", "starting_structure": "a calculated one from the Materials Project"}, "values": {"highest_mode_slope_cm-1_per_GPa": 5.1, "highest_mode_gruneisen_parameter": 1.22, "least_gruneisen_parameter_of_modes_from_50_cm-1": 0.4, "modes": [{"frequency_cm-1": 60, "symmetry": "E2g", "allowed_in": "Raman", "gruneisen_parameter": 0.7, "slope_cm-1_per_GPa": 0.2, "kinetic_energy_and_motion": "Sc 45%, O 37%, Al 18%"}, {"frequency_cm-1": 62, "symmetry": "E2u", "allowed_in": "neither Raman nor infrared", "gruneisen_parameter": 0.4, "slope_cm-1_per_GPa": 0.1, "kinetic_energy_and_motion": "Sc 46%, Al 31%"}, {"frequency_cm-1": 98, "symmetry": "B2u", "allowed_in": "neither Raman nor infrared", "gruneisen_parameter": 1.5, "slope_cm-1_per_GPa": 0.7, "kinetic_energy_and_motion": "Sc 46%, Al 27%"}, {"frequency_cm-1": 100, "symmetry": "B1g", "allowed_in": "neither Raman nor infrared", "gruneisen_parameter": 1.3, "slope_cm-1_per_GPa": 0.7, "kinetic_energy_and_motion": "Sc 41%, O 37%, Al 22%"}, {"frequency_cm-1": 108, "symmetry": "E1u", "allowed_in": "infrared", "gruneisen_parameter": 0.4, "slope_cm-1_per_GPa": 0.2, "kinetic_energy_and_motion": "Sc 50%, Al 28%"}, {"frequency_cm-1": 118, "symmetry": "E1g", "allowed_in": "Raman", "gruneisen_parameter": 0.9, "slope_cm-1_per_GPa": 0.6, "kinetic_energy_and_motion": "Sc 68%, O 26%"}, {"frequency_cm-1": 137, "symmetry": "E2u", "allowed_in": "neither Raman nor infrared", "gruneisen_parameter": 0.8, "slope_cm-1_per_GPa": 0.5, "kinetic_energy_and_motion": "Sc 76%, O 16%"}, {"frequency_cm-1": 188, "symmetry": "A2u", "allowed_in": "infrared", "gruneisen_parameter": 1.4, "slope_cm-1_per_GPa": 1.4, "kinetic_energy_and_motion": "Sc 39%, Al 29%, O 21%"}, {"frequency_cm-1": 196, "symmetry": "A1g", "allowed_in": "Raman", "gruneisen_parameter": 1.37, "slope_cm-1_per_GPa": 1.4, "kinetic_energy_and_motion": "Sc 61%, O 22%"}, {"frequency_cm-1": 199, "symmetry": "E2g", "allowed_in": "Raman", "gruneisen_parameter": 0.99, "slope_cm-1_per_GPa": 1.0, "kinetic_energy_and_motion": "Al 58%, O 21%, Sc 15%"}, {"frequency_cm-1": 204, "symmetry": "E1u", "allowed_in": "infrared", "gruneisen_parameter": 1.05, "slope_cm-1_per_GPa": 1.1, "kinetic_energy_and_motion": "Al 45%, Sc 33%, O 22%"}, {"frequency_cm-1": 214, "symmetry": "E1g", "allowed_in": "Raman", "gruneisen_parameter": 1.23, "slope_cm-1_per_GPa": 1.4, "kinetic_energy_and_motion": "Al 70%, C 20%"}, {"frequency_cm-1": 216, "symmetry": "E2g", "allowed_in": "Raman", "gruneisen_parameter": 1.28, "slope_cm-1_per_GPa": 1.4, "kinetic_energy_and_motion": "Al 61%, Sc 20%, C 16%"}, {"frequency_cm-1": 241, "symmetry": "E2u", "allowed_in": "neither Raman nor infrared", "gruneisen_parameter": 1.95, "slope_cm-1_per_GPa": 2.4, "kinetic_energy_and_motion": "Sc 54%, Al 35%"}, {"frequency_cm-1": 241, "symmetry": "E1u", "allowed_in": "infrared", "gruneisen_parameter": 1.95, "slope_cm-1_per_GPa": 2.4, "kinetic_energy_and_motion": "Sc 54%, Al 35%"}, {"frequency_cm-1": 244, "symmetry": "A2u", "allowed_in": "infrared", "gruneisen_parameter": 1.18, "slope_cm-1_per_GPa": 1.5, "kinetic_energy_and_motion": "Sc 48%, O 41%"}, {"frequency_cm-1": 260, "symmetry": "B2u", "allowed_in": "neither Raman nor infrared", "gruneisen_parameter": 1.44, "slope_cm-1_per_GPa": 1.9, "kinetic_energy_and_motion": "Sc 82%"}, {"frequency_cm-1": 290, "symmetry": "B1g", "allowed_in": "neither Raman nor infrared", "gruneisen_parameter": 1.34, "slope_cm-1_per_GPa": 2.0, "kinetic_energy_and_motion": "Al 41%, O 40%"}, {"frequency_cm-1": 360, "symmetry": "E2u", "allowed_in": "neither Raman nor infrared", "gruneisen_parameter": 2.19, "slope_cm-1_per_GPa": 4.0, "kinetic_energy_and_motion": "O 75%, Sc 23%"}, {"frequency_cm-1": 360, "symmetry": "E1g", "allowed_in": "Raman", "gruneisen_parameter": 2.18, "slope_cm-1_per_GPa": 4.0, "kinetic_energy_and_motion": "O 75%, Sc 23%"}, {"frequency_cm-1": 365, "symmetry": "E1u", "allowed_in": "infrared", "gruneisen_parameter": 2.0, "slope_cm-1_per_GPa": 3.8, "kinetic_energy_and_motion": "O 74%, Sc 19%"}, {"frequency_cm-1": 365, "symmetry": "E2g", "allowed_in": "Raman", "gruneisen_parameter": 2.0, "slope_cm-1_per_GPa": 3.7, "kinetic_energy_and_motion": "O 74%, Sc 19%"}, {"frequency_cm-1": 374, "symmetry": "A1g", "allowed_in": "Raman", "gruneisen_parameter": 1.23, "slope_cm-1_per_GPa": 2.4, "kinetic_energy_and_motion": "Al 52%, Sc 23%, C 19%"}, {"frequency_cm-1": 382, "symmetry": "B1g", "allowed_in": "neither Raman nor infrared", "gruneisen_parameter": 1.27, "slope_cm-1_per_GPa": 2.5, "kinetic_energy_and_motion": "Al 44%, Sc 30%, C 16%"}, {"frequency_cm-1": 416, "symmetry": "A2u", "allowed_in": "infrared", "gruneisen_parameter": 1.46, "slope_cm-1_per_GPa": 3.1, "kinetic_energy_and_motion": "Sc 46%, Al 24%, O 24%"}, {"frequency_cm-1": 434, "symmetry": "E2u", "allowed_in": "neither Raman nor infrared", "gruneisen_parameter": 1.4, "slope_cm-1_per_GPa": 3.1, "kinetic_energy_and_motion": "O 99%"}, {"frequency_cm-1": 434, "symmetry": "E1g", "allowed_in": "Raman", "gruneisen_parameter": 1.4, "slope_cm-1_per_GPa": 3.1, "kinetic_energy_and_motion": "O 99%"}, {"frequency_cm-1": 439, "symmetry": "E1u", "allowed_in": "infrared", "gruneisen_parameter": 1.31, "slope_cm-1_per_GPa": 3.0, "kinetic_energy_and_motion": "O 91%"}, {"frequency_cm-1": 439, "symmetry": "E2g", "allowed_in": "Raman", "gruneisen_parameter": 1.31, "slope_cm-1_per_GPa": 3.0, "kinetic_energy_and_motion": "O 91%"}, {"frequency_cm-1": 464, "symmetry": "B2u", "allowed_in": "neither Raman nor infrared", "gruneisen_parameter": 1.07, "slope_cm-1_per_GPa": 2.6, "kinetic_energy_and_motion": "Sc 51%, Al 37%"}, {"frequency_cm-1": 558, "symmetry": "A2u", "allowed_in": "infrared", "gruneisen_parameter": 1.24, "slope_cm-1_per_GPa": 3.5, "kinetic_energy_and_motion": "Al 70%, O 16%; stretches Al–O"}, {"frequency_cm-1": 575, "symmetry": "E1u", "allowed_in": "infrared", "gruneisen_parameter": 1.95, "slope_cm-1_per_GPa": 5.8, "kinetic_energy_and_motion": "O 74%, Al 26%; stretches Al–O"}, {"frequency_cm-1": 575, "symmetry": "E2g", "allowed_in": "Raman", "gruneisen_parameter": 1.95, "slope_cm-1_per_GPa": 5.8, "kinetic_energy_and_motion": "O 74%, Al 26%; stretches Al–O"}, {"frequency_cm-1": 588, "symmetry": "B1g", "allowed_in": "neither Raman nor infrared", "gruneisen_parameter": 0.62, "slope_cm-1_per_GPa": 1.9, "kinetic_energy_and_motion": "O 74%, Al 21%"}, {"frequency_cm-1": 602, "symmetry": "A2u", "allowed_in": "infrared", "gruneisen_parameter": 1.02, "slope_cm-1_per_GPa": 3.1, "kinetic_energy_and_motion": "O 68%, C 17%"}, {"frequency_cm-1": 618, "symmetry": "E2u", "allowed_in": "neither Raman nor infrared", "gruneisen_parameter": 1.6, "slope_cm-1_per_GPa": 5.1, "kinetic_energy_and_motion": "C 72%, Al 27%"}, {"frequency_cm-1": 618, "symmetry": "E1u", "allowed_in": "infrared", "gruneisen_parameter": 1.6, "slope_cm-1_per_GPa": 5.1, "kinetic_energy_and_motion": "C 72%, Al 27%"}, {"frequency_cm-1": 646, "symmetry": "A1g", "allowed_in": "Raman", "gruneisen_parameter": 1.03, "slope_cm-1_per_GPa": 3.4, "kinetic_energy_and_motion": "C 69%, O 23%"}, {"frequency_cm-1": 647, "symmetry": "B2u", "allowed_in": "neither Raman nor infrared", "gruneisen_parameter": 1.06, "slope_cm-1_per_GPa": 3.5, "kinetic_energy_and_motion": "C 70%, O 18%"}, {"frequency_cm-1": 648, "symmetry": "B1g", "allowed_in": "neither Raman nor infrared", "gruneisen_parameter": 1.0, "slope_cm-1_per_GPa": 3.3, "kinetic_energy_and_motion": "C 69%, O 20%"}, {"frequency_cm-1": 648, "symmetry": "E1g", "allowed_in": "Raman", "gruneisen_parameter": 1.55, "slope_cm-1_per_GPa": 5.1, "kinetic_energy_and_motion": "C 77%, Al 23%"}, {"frequency_cm-1": 648, "symmetry": "E2g", "allowed_in": "Raman", "gruneisen_parameter": 1.55, "slope_cm-1_per_GPa": 5.1, "kinetic_energy_and_motion": "C 77%, Al 23%"}, {"frequency_cm-1": 660, "symmetry": "A2u", "allowed_in": "infrared", "gruneisen_parameter": 1.24, "slope_cm-1_per_GPa": 4.2, "kinetic_energy_and_motion": "O 44%, C 43%"}, {"frequency_cm-1": 708, "symmetry": "B2u", "allowed_in": "neither Raman nor infrared", "gruneisen_parameter": 1.13, "slope_cm-1_per_GPa": 4.1, "kinetic_energy_and_motion": "O 88%; stretches Al–O"}, {"frequency_cm-1": 708, "symmetry": "A1g", "allowed_in": "Raman", "gruneisen_parameter": 1.13, "slope_cm-1_per_GPa": 4.1, "kinetic_energy_and_motion": "O 88%; stretches Al–O"}, {"frequency_cm-1": 761, "symmetry": "B2u", "allowed_in": "neither Raman nor infrared", "gruneisen_parameter": 1.38, "slope_cm-1_per_GPa": 5.4, "kinetic_energy_and_motion": "O 61%, Al 27%; stretches Al–O"}, {"frequency_cm-1": 761, "symmetry": "B1g", "allowed_in": "neither Raman nor infrared", "gruneisen_parameter": 1.38, "slope_cm-1_per_GPa": 5.4, "kinetic_energy_and_motion": "O 59%, Al 28%; stretches Al–O"}, {"frequency_cm-1": 762, "symmetry": "A1g", "allowed_in": "Raman", "gruneisen_parameter": 1.37, "slope_cm-1_per_GPa": 5.4, "kinetic_energy_and_motion": "O 59%, Al 27%; stretches Al–O"}, {"frequency_cm-1": 783, "symmetry": "A2u", "allowed_in": "infrared", "gruneisen_parameter": 1.33, "slope_cm-1_per_GPa": 5.3, "kinetic_energy_and_motion": "O 61%, Al 34%; stretches Al–O"}, {"frequency_cm-1": 813, "symmetry": "B1g", "allowed_in": "neither Raman nor infrared", "gruneisen_parameter": 1.22, "slope_cm-1_per_GPa": 5.1, "kinetic_energy_and_motion": "O 60%, Al 36%; stretches Al–O"}], "bulk_modulus_GPa": 195, "percent_change_of_axes_for_1_percent_of_volume": {"a": 0.33, "c": 0.34}}, "ground_state": {"method": "r²SCAN", "program": "dft", "energy_above_hull_meV_per_atom": 20, "magnetic_order": "none"}, "notes_on_the_results": {"notes": ["Its harmonic spectrum, by frozen waves, has a mode of 67i cm⁻¹ at q = (1/4, 1/4, 0), so the crystal may distort at 0 K, and all of this is for the undistorted structure.", "The remaining notes are on the crystal's structure and ground state.", "At its size, the gap in r²SCAN is typically 20 to 40% too narrow, by our tests, and can be under half the real one."]}, "run_times": {"this_property": ["r²SCAN relaxation in a fixed cell, 5 runs (26 atoms, 288 k-points): from 16 s (2 steps) to 25 s (4 steps) on 16 vCPUs (AMD EPYC), summing to 95 s.", "r²SCAN DFPT Γ-point phonons with their ground state, 3 runs (26 atoms, 100 k-points): 62 s to 1.9 min each on 16 vCPUs (Intel Xeon), summing to 4.6 min.", "Together these used 99 vCPU-minutes."]}}